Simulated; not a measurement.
{"formula": "NdYbS3", "space_group": "Cmcm", "property": "magnetic moments under pressure", "method": {"name": "r²SCAN, from cells of slightly less and more volume with the shape and atoms relaxed, at 0 K", "program": "our DFT code", "known_error": "In our tests of r²SCAN on three strongly magnetic metals, the net moment's fall with pressure was within 12% of the measured one in two of them, but three times too small in YFe₂, and in 29 crystals whose d ln m/d ln V was 1 or more, another meta-GGA found no magnetic order in half, and typically differed by a factor of two in the rest; none of those tests used our PAW files with 4f in the core."}, "notes": ["The values leave out spin–orbit coupling.", "The remaining notes are on the crystal's structure and ground state.", "One compound that might be among its lowest competing phases, Nd₄Yb₁₁S₂₂ (structure by analogy, space group C2/m, with 37 atoms in its primitive cell), went uncalculated, so the energy above the hull may be too low.", "Nd is calculated as trivalent, with its 4f electrons held in the core, so their moment and levels are left out. Its PAW file is pslibrary's, regenerated with an added f projector that was set by agreement with VASP.", "r²SCAN binds trivalent Yb too weakly, by about 0.6 eV for each Yb atom beyond its usual error, and divalent YbCl₂ by 0.4, in our tests against measurement. It also puts Yb's filled 4f levels too high, which narrows the gap of a compound of divalent Yb or closes it.", "The ground state's values with spin–orbit coupling are our DFT code's without it, plus the changes that VASP finds in r²SCAN, since our DFT code can't add it with our PAW files that hold 4f electrons in the core.", "r²SCAN can give a metal moments that are too large, or that the real one lacks, and can choose the wrong order."], "caution": "Some of these results are doubtful; see the notes after them.", "structure": {"cell": {"a": 3.894, "b": 12.595, "c": 9.509}, "sites": [["Nd", "4c", 0, 0.2526, 0.25], ["Yb", "4a", 0, 0, 0], ["S", "4c", 0, 0.9128, 0.25], ["S", "8f", 0, 0.3569, 0.5654]], "relaxed_in": "r²SCAN", "starting_structure": "a calculated one from the Materials Project"}, "values": {"log_moment_slope_with_log_volume": -0.42, "hydrostatic_bulk_modulus_GPa": 75.7}, "ground_state": {"method": "r²SCAN", "program": "our DFT code", "energy_above_hull_meV_per_atom": 19, "magnetic_order_without_the_4f_moments_of_Nd": "antiferromagnetic"}, "notes_on_the_results": {"notes": ["With 2% less and more volume (steps of 0.02 in ln V), and the shape and atoms relaxed, in the same magnetic order, the pressure changes by +1.58 and −1.45 GPa, which is a bulk modulus of 75.7 GPa. Each 1% of volume changes a by 0.29%, b by 0.44% and c by 0.27%.", "The integral of the spin density's size, which is 0.17 μB per atom, changes by +0.78% when squeezed and by −0.88% when stretched, so d ln m/d ln V is −0.42.", "Its elastic constants didn't settle whether the structure is mechanically stable, and these results are for it with its symmetry kept.", "The remaining notes are on the crystal's structure and ground state.", "One structure of this formula that might lie lower, NdYbS₃ (structure by analogy, space group P2_1/m, with 40 atoms in its primitive cell), went uncalculated, so the energy above the hull may be too low.", "With an open 4f shell on Yb, the crystal may really have a gap: in our tests r²SCAN left none in NaYbS₂, to which HSE06 gave 2.2 eV.", "Spin–orbit coupling takes the ground state's density of states at the Fermi level from 0.16 to 0.24 per eV per atom."]}, "run_times": {"this_property": ["Our DFT code, r²SCAN relaxation in a fixed cell, with its SCF unconverged, 6 runs (20 atoms, 240 k-points, spin-polarised): 15 to 18 min each on 16 vCPUs (AMD EPYC), summing to 1.7 h.", "Our DFT code, r²SCAN relaxation in a fixed cell, 6 runs (20 atoms, 240 k-points, spin-polarised): from 11 min (1 step) to 32 min (5 steps) on 32 vCPUs (AMD EPYC), summing to 2.4 h.", "Our DFT code, r²SCAN relaxation in a fixed cell (20 atoms, 240 k-points, spin-polarised, 5 steps): 29 min on 16 vCPUs (AMD EPYC).", "Together these used 112 vCPU-hours."]}}